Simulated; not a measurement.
{"material": "amorphous Al₇₉P₂₁ oxide", "family": "silicate glasses and oxynitrides", "design": {"base": "Al", "second": "P", "second_percent": 21, "third": null, "third_percent": 0, "fourth": null, "fourth_percent": 0, "nitrogen": 0}, "nominal_atomic_percent": {"Al": 29.15, "O": 63.1, "P": 7.75}, "method": "The learned potential PET-MAD-S 1.6 cooled 6 melts of about 103 atoms (starting temperature 3100 to 3500 K) at 69 to 77 K/ps, with its pressure corrected to DFT's, to 45% of their starting temperature, and then to 300 K in a few ps. r²SCAN+rVV10 then relaxed each glass's atoms and volume at 0 K. Springs kept the hot anions from pairing. So fast a quench leaves more disorder than a real glass has, and the composition may really crystallise or unmix. VASP then calculated the cells in r²SCAN+rVV10 at one k-point, without spin. A learned potential proposes how the ions follow a strain or a field, and directions in which it slides are pinned. That can leave one cell's modulus a fifth too high. The moduli are Voigt's averages, an upper bound. Neighbours are counted within 1.32 times the cation's usual distance to its three nearest anions, and their means are over the cations. The mean bond length averages each kind of bond's median. The formation energy is from the elements' crystals and molecules, with no correction. The electrons' responses are plain r²SCAN's. The spectrum is of independent electrons on a finer mesh, with the empty bands raised by HSE06's shift. Tauc's line is fitted where α is 30,000 to 200,000 per cm, and no gap is given where it ends well below the cells' lowest transitions. The index is at 633 nm, from ε∞ in a finite field, with that spectrum's dispersion.", "check_against_measurements": {"summary": "Against measurements on dense films and bulk glasses of oxides and oxynitrides, this method's mean error, and its root-mean-square error in a change, were: density 1% low and 5% (45 cases); Young's modulus 18% low and 21% (29 cases); index 1% high and 3% (34 cases); dielectric constant κ 3% low and 37% (76 cases); Tauc gap 13% low and 23% (31 cases, and 1 with no value). Over amorphous materials of all sorts, they were 1% high and 2% for 50 bond lengths, and 1% high and 13% for 53 coordination numbers. No formation energy or thermal conductivity was compared.", "properties": {"density": {"bar": "met", "least_change_taken_as_resolved": "12%"}, "Young's modulus": {"bar": "missed, with an error in a change of 21% (23% among films), against a bar of 11% and 64% for predicting no change", "least_change_taken_as_resolved": "26%"}, "refractive index": {"bar": "missed, with an error in a change of 4.1% among films, against a bar of 3.5% and 19% for predicting no change", "least_change_taken_as_resolved": "7%"}, "dielectric constant κ": {"bar": "missed, with an error in a change of 37% (45% among films), against a bar of 15% and 90% for predicting no change", "least_change_taken_as_resolved": "57%"}, "Tauc gap": {"bar": "missed, with an error in a change of 23%, against a bar of 9% and 39% for predicting no change", "least_change_taken_as_resolved": "26%"}, "mean bond length": {"bar": "missed, with an error in a change of 2.7% among films, against a bar of 2% and 22% for predicting no change", "least_change_taken_as_resolved": "4%"}, "mean coordination number": {"bar": "missed, with an error in a change of 13% (15% among films), against a bar of 10% and 69% for predicting no change", "least_change_taken_as_resolved": "17%"}}}, "density_g_per_cm3": {"mean": 2.848, "standard_error": 0.026, "cells": 6}, "youngs_modulus_gpa": {"mean": 109.177, "standard_error": 4.197, "cells": 6}, "refractive_index": {"mean": 1.601, "standard_error": 0.005, "cells": 4}, "static_dielectric_constant": {"mean": 6.702, "standard_error": 0.107, "cells": 4}, "tauc_gap_ev": {"mean": 6.172, "standard_error": 0.062, "cells": 4}, "mean_coordination": {"mean": 4.368, "standard_error": 0.049, "cells": 6}, "mean_bond_length_angstrom": {"mean": 1.747, "standard_error": 0.003, "cells": 6}, "formation_energy_ev_per_atom": {"mean": -3.018, "standard_error": 0.007, "cells": 6}, "neighbours": {"Al": {"O": {"number": 4.467, "median_distance_angstrom": 1.799}}, "O": {"Al": {"number": 2.062, "median_distance_angstrom": 1.799}, "P": {"number": 0.492, "median_distance_angstrom": 1.525}}, "P": {"O": {"number": 4.0, "median_distance_angstrom": 1.525}}}, "spectrum": {"note": "Near and below the gap it includes the defect states that so fast a quench leaves.", "photon_energy_ev": [5.2, 5.7, 6.2, 6.7, 7.2, 7.7, 8.2, 8.7, 9.2], "epsilon_2": [0.0, 0.013, 0.028, 0.074, 0.168, 0.295, 0.489, 0.726, 0.919]}, "notes_on_the_results": {"remarks": ["HSE06's highest filled and lowest empty levels at Γ, which may be a defect's, lie 5.48, 5.45, 5.70, 5.50 eV apart in the cells. It puts the six levels on each side of the gap 1.14 eV further apart, on average, than r²SCAN does.", "Tauc's line is fitted to the cells' mean r²SCAN spectrum of independent electrons, raised by that much, where α is 30,000 to 200,000 cm⁻¹. α first reaches 10,000 cm⁻¹ at 6.45 eV and 100,000 cm⁻¹ at 8.10 eV.", "The cells' own indices are 1.588, 1.602, 1.611, 1.602, and those cells' mean density is 2.869 g/cm³."]}, "run_times": ["melt and quench on the learned potential PET-MAD-S 1.6 (with VASP's single points, to correct its pressure), 6 runs (103 atoms): 6,043 to 7,873 s each on 4 vCPUs (AMD EPYC).", "r²SCAN+rVV10 relaxation in VASP, 6 runs (103 atoms): 193 to 383 s each on 16 vCPUs (AMD EPYC, Intel Xeon).", "r²SCAN response to a field in VASP, 4 runs (103 atoms): 509 to 1,897 s each on 16 vCPUs (AMD EPYC).", "r²SCAN response to a field in VASP (again, by damped steps, as the Born charges had missed their sum rule) (103 atoms): 1,474 s on 16 vCPUs (AMD EPYC).", "r²SCAN+rVV10 force constants in VASP, 4 runs (103 atoms): 351 to 609 s each on 16 vCPUs (AMD EPYC, Intel Xeon).", "r²SCAN+rVV10 elastic constants in VASP, 6 runs (103 atoms): 583 to 1,097 s each on 16 vCPUs (AMD EPYC, Intel Xeon).", "HSE06 levels in VASP, 4 runs (103 atoms): 101 to 181 s each on 16 vCPUs (AMD EPYC).", "r²SCAN optical spectrum in VASP, 4 runs (103 atoms): 392 to 612 s each on 16 vCPUs (AMD EPYC)."]}